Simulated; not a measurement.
{"material": "amorphous As₁₃Se₈₇", "nominal_atomic_percent": {"As": 13.0, "Se": 87.0}, "how_its_cells_were_made": "A learned potential (a NEP) cooled 6 melts of about 100 atoms (starting temperature 1200 K) at 0.7 K/ps, under 0.3 GPa, and another, PET-MAD, annealed them. VASP, in r²SCAN+rVV10 without spin, then relaxed each glass's atoms and volume at 0 K. The melts were cooled under a load, which was chosen to bring six trial glasses near their measured densities. So fast a quench leaves more disorder than a real glass has, and the composition may really crystallise or unmix.", "cell": "Number 4 of 6. One cell's values scatter about the glass's.", "atoms_in_the_cell": {"As": 12, "Se": 85}, "structure": {"method": "A learned potential's quench, last relaxed in r²SCAN+rVV10 by our DFT code.", "cubic_cell_side_angstrom": 14.335, "positions_angstrom": {"As": [[3.79, 8.5, 4.27], [1.93, 8.62, 11.83], [11.44, 2.61, 14.28], [1.01, 7.1, 7.9], [8.41, 8.49, 4.64], [4.31, 2.46, 0.57], [8.16, 12.14, 10.55], [5.11, 7.51, 10.49], [10.05, 12.72, 6.64], [4.04, 2.44, 6.71], [10.06, 13.9, 12.65], [8.37, 5.63, 6.57]], "Se": [[6.89, 7.51, 6.32], [2.72, 2.72, 4.69], [0.85, 10.21, 3.12], [13.42, 14.17, 5.36], [0.21, 8.33, 6.01], [10.22, 3.71, 1.79], [6.43, 10.94, 5.12], [1.78, 13.72, 3.11], [9.7, 1.95, 12.75], [6.49, 3.63, 9.72], [0.94, 10.44, 13.03], [10.12, 5.14, 12.88], [9.41, 8.89, 1.11], [5.14, 10.23, 3.27], [11.91, 14.19, 7.15], [9.56, 11.54, 3.2], [13.05, 1.87, 4.22], [2.02, 10.44, 9.31], [0.76, 2.24, 1.1], [9.54, 8.66, 10.38], [7.73, 13.26, 12.64], [7.69, 14.29, 1.43], [4.94, 6.39, 3.75], [13.27, 13.68, 0.6], [11.27, 10.72, 6.2], [5.72, 13.04, 1.79], [12.15, 11.63, 0.54], [12.71, 4.5, 10.21], [9.58, 6.46, 4.31], [7.07, 3.9, 5.5], [4.18, 9.41, 11.83], [4.95, 11.82, 14.26], [9.04, 10.36, 11.91], [9.54, 13.55, 4.38], [13.02, 4.85, 2.82], [0.28, 4.61, 1.3], [2.37, 13.8, 7.29], [7.61, 7.31, 1.26], [12.47, 2.28, 9.51], [13.59, 12.12, 10.25], [7.4, 5.72, 9.16], [2.45, 1.59, 8.3], [1.74, 11.76, 4.57], [4.34, 1.57, 11.26], [4.95, 4.79, 0.33], [6.91, 7.04, 11.99], [9.39, 9.37, 6.7], [2.21, 2.29, 13.62], [5.82, 13.07, 5.83], [7.11, 2.0, 2.49], [0.01, 11.32, 8.25], [0.51, 5.57, 12.36], [2.45, 8.61, 2.25], [8.73, 2.27, 5.93], [13.96, 3.44, 5.74], [11.84, 11.06, 2.81], [11.2, 7.4, 1.33], [2.82, 8.77, 7.89], [2.04, 4.9, 10.5], [4.11, 13.53, 11.16], [7.93, 3.76, 1.2], [5.8, 1.95, 13.05], [12.38, 7.37, 5.33], [11.75, 6.88, 13.47], [11.55, 0.72, 1.47], [11.78, 4.0, 6.55], [4.06, 4.74, 7.44], [10.48, 5.24, 10.58], [13.22, 8.23, 10.69], [6.13, 8.15, 14.04], [4.09, 5.46, 11.41], [7.76, 0.95, 7.59], [0.5, 14.09, 10.86], [3.53, 5.73, 1.95], [2.32, 5.86, 6.27], [3.54, 0.83, 3.5], [12.06, 6.17, 7.34], [13.02, 1.07, 11.49], [8.21, 2.04, 9.63], [1.86, 6.93, 13.63], [10.13, 13.53, 10.24], [3.17, 12.92, 13.21], [13.14, 9.35, 12.78], [11.59, 9.35, 9.41], [4.42, 12.74, 7.72]]}}, "density": {"method": "The volume that VASP's r²SCAN+rVV10 gave after the learned potential's quench.", "known_error": "It was about 4% under the measured density in 32 chalcogenide glasses and films.", "g_per_cm3": 4.29}, "thermal_conductivity": {"method": "Calculated by the harmonic theory of Allen and Feldman, in r²SCAN+rVV10 without spin, by our plane-wave PAW DFT code. That relaxed the cell's atoms again at its volume, to 0.003 eV/Å, and found its force constants by perturbation theory, at 300 eV and Γ. They were interpolated to 4×4×4 wavevectors. The long-ranged forces of the Born charges are left out in this cell, where the filled and empty levels at that k-point, which may be a defect's, lie within 0.5 eV, and the levels there are smeared by 0.05 eV. A mode's diffusivity sums its couplings to the others by the heat flux, and we gave that sum's delta function a Gaussian's standard deviation of 0.34 meV, which is four spacings of the lower half of the modes. The modes have Bose–Einstein statistics, and the structure is frozen at every temperature. Anharmonicity, the long free paths of sound waves, any electrons' heat and a film's interfaces are left out.", "known_error": "It usually reads low, and it failed its check on changes. For about 35 chalcogenide glasses and films at room temperature, it gave a median of about 0.75 of the measured value, and 0.6 to 1.15 for eight in ten. Most bulk selenides read about 0.7, as did Ge₂Sb₂Te₅, the best-measured film, while one laboratory's films and two Te-rich glasses mostly read high. It followed the changes among bulk Ge–Ga–Se glasses, but among like tellurides it did worse than assuming none. Other temperatures are unchecked, and many such glasses soften or crystallise below 600 K.", "cautions": ["Some of these results are doubtful; see the notes after them."], "at_300_k_w_per_m_k": 0.144, "along_x_y_and_z_at_300_k_w_per_m_k": [0.129, 0.178, 0.126], "by_temperature_w_per_m_k": {"100 K": 0.134, "150 K": 0.14, "200 K": 0.142, "250 K": 0.144, "300 K": 0.144, "400 K": 0.145, "500 K": 0.145, "600 K": 0.146}, "notes_on_the_results": {"cautions": ["In this cell, some interpolated modes away from Γ are imaginary, and are left out."]}}, "run_times": ["r²SCAN+rVV10 relaxation, perturbation theory and Allen–Feldman sums in our DFT code (97 atoms): 816 s on 16 vCPUs (AMD EPYC)."]}